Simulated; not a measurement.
{"formula": "CaIrGa", "space_group": "Pnma", "property": "optical response and colour of a metal", "method": {"name": "r²SCAN", "program": "dft", "known_error": "In our tests on 21 metals, its reflectance near 633 nm missed the measured one by 4 percentage points in the median, but by 19 to 28 in copper, TiN and AuAl₂, and in an earlier test by 38 in VN."}, "notes": ["The spectrum is that of independent particles, without local fields or spin–orbit coupling. The free electrons' damping isn't calculated, but taken as 0.1 eV. The transitions between bands are smeared by 0.1 eV, and their lifetimes, which would smooth peaks and dips, are left out.", "A reflectance is a flat surface's at normal incidence, and the colour is that of its mirror reflection in daylight. They and ε are means over polarisations. The film is free-standing and has that mean ε, and the sunlight is AM1.5G. The sphere is far smaller than the wavelength, and a value for a range is a mean over photon energy.", "The lowest plasmon is taken as the first energy at which ε₁ rises through zero with an ε₂ under 2, or under 5 if that zero is sharp. The strongest peak of energy loss can lie far higher. Over 8 eV ε₁ often grazes zero, so the plasmon can be many eV wide, and another zero could have counted. Its energy hasn't been tested against measurement."], "structure": {"cell": {"a": 7.233, "b": 4.4, "c": 7.231}, "sites": [["Ca", "4c", 0.0082, 0.25, 0.1865], ["Ir", "4c", 0.3234, 0.25, 0.9171], ["Ga", "4c", 0.1786, 0.25, 0.5968]], "relaxed_in": "r²SCAN", "starting_structure": "a calculated one from the Open Quantum Materials Database"}, "values": {"unscreened_plasma_energy_of_free_electrons_eV": 3.9, "least_unscreened_plasma_energy_over_polarisations_eV": 3.16, "polarisation_of_plasmon_and_onset": "along b", "lowest_plasmon_eV": 14.02, "interband_onset_eV": null, "reflectance_percent": {"450 nm": 54, "550 nm": 61, "633 nm": 56, "650 nm": 56}, "permittivity_at_633_nm": {"ε1": 0.43, "ε2": 24}, "interband_ε2": {"0.5 eV": 47, "0.75 eV": 33, "1 eV": 27, "1.25 eV": 26, "1.5 eV": 22, "2 eV": 24, "3 eV": 10, "5 eV": 5.6}, "colour_CIELAB": {"L*": 81, "a*": -3, "b*": 4, "C*": 5}, "sunlight_absorbed_by_an_opaque_piece_percent": 42, "daylight_through_a_10_nm_film_percent": 21, "width_of_hyperbolic_range_eV": 0.0, "absorption_of_a_small_sphere_in_water_um2_per_um3": {"400 to 700 nm": 18, "700 to 1350 nm": 5.4}, "mean_interband_ε2_from_800_to_2500_nm": 29}, "ground_state": {"method": "r²SCAN", "program": "dft", "energy_above_hull_meV_per_atom": 0, "magnetic_order": "none"}, "notes_on_the_results": {"notes": ["The free electrons' plasma energy is 3.90 eV (3.2 along a, 4.3 along b and 4.2 along c). The plasmon is given for light polarised along b, where the crystal conducts best. That polarisation's ε₁ first rises through zero at 1.52 eV, but with an ε₂ of 22 that is too damped to count as a plasmon. The lowest zero that is sharp, or has little loss, is the plasmon at 14.02 eV.", "For light polarised along b, the ε₂ of the transitions between bands is already over 1 at 0.3 eV, the lowest energy that is looked at, so no onset is given. A clear window, in which it stays under 1 just above the plasmon, is looked for only where the plasmon lies under 5 eV.", "At 633 nm, by axis, ε is 0.61 + 24i along a, 1.4 + 25i along b and −0.73 + 24i along c.", "The absorption of a small sphere of it in water has no strong, clear peak between 0.5 and 5 eV, but rises to 76 μm² per μm³ by 5 eV. The sphere's plasmon needs ε₁ near −3.5 and a small ε₂.", "From 6.14 eV to 7.08 eV, ε₁ is negative for one polarisation and positive for another, and that is the widest of several such stretches. But to count as hyperbolic it has to be larger in size than ε₂ in both, and no such range is 0.05 eV wide. Within that stretch it comes nearest at 6.36 eV, where ε is 0.03 + 4.3i along a, 0.63 + 3.5i along b and −0.78 + 3.6i along c."]}, "run_times": {"this_property": ["r²SCAN single point with independent-particle optics (12 atoms, 250 k-points, 189 bands, k·p interpolation between the k-points): 3.8 min on 4 vCPUs (AMD EPYC)."]}}